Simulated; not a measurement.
{"formula": "C14H18Cl2N2O2Ti", "space_group": "Cc", "property": "electric field gradients and quadrupole couplings", "method": {"name": "r²SCAN+rVV10", "program": "dft", "known_error": "In our tests on 74 crystals, 83 quadrupole couplings of various elements lay typically 10% from the measured ones, and within 25% four times in five, though small ones can be far off."}, "notes": ["The gradients are for atoms at rest. Vzz is the tensor's principal value of largest size. A coupling is the size of eQVzz/h, for the isotope's tabulated quadrupole moment Q (Stone, IAEA, INDC(NDS)-0833, 2021). A site's number counts its element's sites in the structure's order.", "Our tests had no ²H, and no ¹⁴N in a molecule. Where water or a CH₃, NH₃ or NH₄ group turns, a measured coupling is an average, and can be far smaller.", "The remaining notes are on the crystal's structure and ground state.", "In a crystal of molecules, the gap in r²SCAN+rVV10 was typically 35 to 45% narrower than by G₀W₀ in our tests."], "caution": "Some of these results are doubtful; see the notes after them.", "values": {"sites": {"N1": {"Vzz_1e21_V_per_m2": -6.3, "asymmetry": 0.15, "isotope": "14N", "quadrupole_coupling_size_MHz": 3.11, "highest_NQR_line_MHz": 2.45}, "N2": {"Vzz_1e21_V_per_m2": -6.55, "asymmetry": 0.06, "isotope": "14N", "quadrupole_coupling_size_MHz": 3.24, "highest_NQR_line_MHz": 2.48}, "H1": {"Vzz_1e21_V_per_m2": 2.83, "asymmetry": 0.04, "isotope": "2H", "quadrupole_coupling_size_MHz": 0.195, "highest_NQR_line_MHz": 0.148}, "H2": {"Vzz_1e21_V_per_m2": 2.91, "asymmetry": 0.03, "isotope": "2H", "quadrupole_coupling_size_MHz": 0.201, "highest_NQR_line_MHz": 0.152}, "H3": {"Vzz_1e21_V_per_m2": 2.76, "asymmetry": 0.03, "isotope": "2H", "quadrupole_coupling_size_MHz": 0.191, "highest_NQR_line_MHz": 0.144}, "H4": {"Vzz_1e21_V_per_m2": 2.8, "asymmetry": 0.02, "isotope": "2H", "quadrupole_coupling_size_MHz": 0.194, "highest_NQR_line_MHz": 0.146}, "H5": {"Vzz_1e21_V_per_m2": 2.79, "asymmetry": 0.02, "isotope": "2H", "quadrupole_coupling_size_MHz": 0.193, "highest_NQR_line_MHz": 0.146}, "H6": {"Vzz_1e21_V_per_m2": 2.77, "asymmetry": 0.05, "isotope": "2H", "quadrupole_coupling_size_MHz": 0.191, "highest_NQR_line_MHz": 0.146}, "H7": {"Vzz_1e21_V_per_m2": 2.74, "asymmetry": 0.02, "isotope": "2H", "quadrupole_coupling_size_MHz": 0.189, "highest_NQR_line_MHz": 0.143}, "H8": {"Vzz_1e21_V_per_m2": 2.9, "asymmetry": 0.06, "isotope": "2H", "quadrupole_coupling_size_MHz": 0.2, "highest_NQR_line_MHz": 0.153}, "H9": {"Vzz_1e21_V_per_m2": 2.83, "asymmetry": 0.02, "isotope": "2H", "quadrupole_coupling_size_MHz": 0.196, "highest_NQR_line_MHz": 0.148}, "H10": {"Vzz_1e21_V_per_m2": 2.85, "asymmetry": 0.04, "isotope": "2H", "quadrupole_coupling_size_MHz": 0.197, "highest_NQR_line_MHz": 0.15}, "H11": {"Vzz_1e21_V_per_m2": 2.82, "asymmetry": 0.06, "isotope": "2H", "quadrupole_coupling_size_MHz": 0.195, "highest_NQR_line_MHz": 0.149}, "H12": {"Vzz_1e21_V_per_m2": 2.76, "asymmetry": 0.03, "isotope": "2H", "quadrupole_coupling_size_MHz": 0.191, "highest_NQR_line_MHz": 0.144}, "H13": {"Vzz_1e21_V_per_m2": 2.79, "asymmetry": 0.06, "isotope": "2H", "quadrupole_coupling_size_MHz": 0.193, "highest_NQR_line_MHz": 0.148}, "H14": {"Vzz_1e21_V_per_m2": 2.61, "asymmetry": 0.08, "isotope": "2H", "quadrupole_coupling_size_MHz": 0.18, "highest_NQR_line_MHz": 0.139}, "H15": {"Vzz_1e21_V_per_m2": 2.84, "asymmetry": 0.04, "isotope": "2H", "quadrupole_coupling_size_MHz": 0.196, "highest_NQR_line_MHz": 0.149}, "H16": {"Vzz_1e21_V_per_m2": 2.74, "asymmetry": 0.06, "isotope": "2H", "quadrupole_coupling_size_MHz": 0.19, "highest_NQR_line_MHz": 0.145}, "H17": {"Vzz_1e21_V_per_m2": 2.6, "asymmetry": 0.05, "isotope": "2H", "quadrupole_coupling_size_MHz": 0.18, "highest_NQR_line_MHz": 0.137}, "H18": {"Vzz_1e21_V_per_m2": 2.61, "asymmetry": 0.07, "isotope": "2H", "quadrupole_coupling_size_MHz": 0.181, "highest_NQR_line_MHz": 0.138}, "Ti": {"Vzz_1e21_V_per_m2": -6.74, "asymmetry": 0.83, "isotope": "49Ti", "quadrupole_coupling_size_MHz": 40.3, "highest_NQR_line_MHz": 8.0}, "C1": {"Vzz_1e21_V_per_m2": 2.84, "asymmetry": 0.14}, "C2": {"Vzz_1e21_V_per_m2": 0.54, "asymmetry": 0.89}, "C3": {"Vzz_1e21_V_per_m2": 3.06, "asymmetry": 0.87}, "C4": {"Vzz_1e21_V_per_m2": 2.99, "asymmetry": 0.79}, "C5": {"Vzz_1e21_V_per_m2": 0.63, "asymmetry": 0.22}, "C6": {"Vzz_1e21_V_per_m2": 3.02, "asymmetry": 0.06}, "C7": {"Vzz_1e21_V_per_m2": 4.13, "asymmetry": 0.03}, "C8": {"Vzz_1e21_V_per_m2": 2.92, "asymmetry": 0.05}, "C9": {"Vzz_1e21_V_per_m2": 3.25, "asymmetry": 0.87}, "C10": {"Vzz_1e21_V_per_m2": 3.31, "asymmetry": 0.23}, "C11": {"Vzz_1e21_V_per_m2": 4.17, "asymmetry": 0.12}, "C12": {"Vzz_1e21_V_per_m2": 4.11, "asymmetry": 0.02}, "C13": {"Vzz_1e21_V_per_m2": 3.25, "asymmetry": 0.91}, "C14": {"Vzz_1e21_V_per_m2": 3.21, "asymmetry": 0.11}, "O1": {"Vzz_1e21_V_per_m2": 12.2, "asymmetry": 0.18, "isotope": "17O", "quadrupole_coupling_size_MHz": 7.55, "highest_NQR_line_MHz": 2.25}, "O2": {"Vzz_1e21_V_per_m2": 13.9, "asymmetry": 0.14, "isotope": "17O", "quadrupole_coupling_size_MHz": 8.62, "highest_NQR_line_MHz": 2.58}, "Cl1": {"Vzz_1e21_V_per_m2": 8.06, "asymmetry": 0.14, "Vzz_axis": "towards a neighbouring Ti", "isotope": "35Cl", "quadrupole_coupling_size_MHz": 15.9, "highest_NQR_line_MHz": 7.99}, "Cl2": {"Vzz_1e21_V_per_m2": 7.72, "asymmetry": 0.13, "Vzz_axis": "towards a neighbouring Ti", "isotope": "35Cl", "quadrupole_coupling_size_MHz": 15.2, "highest_NQR_line_MHz": 7.64}}}, "structure": {"cell": {"a": 6.527, "b": 15.542, "c": 15.896, "beta": 93.69}, "sites": [["N", "4a", 0.008, 0.0411, 0.003], ["N", "4a", 0.0493, 0.0993, 0.1735], ["H", "4a", 0.0634, 0.1054, 0.8042], ["H", "4a", 0.0335, 0.3865, 0.4519], ["H", "4a", 0.0771, 0.4005, 0.9107], ["H", "4a", 0.0303, 0.1434, 0.4487], ["H", "4a", 0.0808, 0.2864, 0.9196], ["H", "4a", 0.0898, 0.3151, 0.1708], ["H", "4a", 0.1834, 0.3518, 0.0042], ["H", "4a", 0.14, 0.3469, 0.7787], ["H", "4a", 0.178, 0.2133, 0.3885], ["H", "4a", 0.195, 0.3548, 0.3154], ["H", "4a", 0.2554, 0.0421, 0.9286], ["H", "4a", 0.1984, 0.1009, 0.3753], ["H", "4a", 0.2404, 0.4577, 0.5662], ["H", "4a", 0.2747, 0.216, 0.0489], ["H", "4a", 0.2757, 0.1982, 0.7494], ["H", "4a", 0.3262, 0.473, 0.7268], ["H", "4a", 0.3342, 0.2061, 0.5321], ["H", "4a", 0.4358, 0.2126, 0.1415], ["Ti", "4a", 0.2257, 0.0041, 0.6098], ["C", "4a", 0.0285, 0.2524, 0.1853], ["C", "4a", 0.0619, 0.3465, 0.954], ["C", "4a", 0.095, 0.0589, 0.9309], ["C", "4a", 0.1226, 0.1781, 0.1581], ["C", "4a", 0.1784, 0.1517, 0.4216], ["C", "4a", 0.1923, 0.4016, 0.4429], ["C", "4a", 0.2829, 0.3834, 0.3683], ["C", "4a", 0.2779, 0.3373, 0.7456], ["C", "4a", 0.3086, 0.4405, 0.5083], ["C", "4a", 0.3085, 0.1789, 0.1071], ["C", "4a", 0.3522, 0.1508, 0.4901], ["C", "4a", 0.353, 0.2556, 0.7294], ["C", "4a", 0.3807, 0.4081, 0.717], ["C", "4a", 0.4879, 0.4044, 0.362], ["O", "4a", 0.3423, 0.0759, 0.5405], ["O", "4a", 0.3656, 0.0952, 0.0877], ["Cl", "4a", 0.4018, 0.0284, 0.7414], ["Cl", "4a", 0.4566, 0.3992, 0.1393]], "relaxed_in": "r²SCAN+rVV10", "starting_structure": "a measured one from the Crystallography Open Database"}, "ground_state": {"method": "r²SCAN+rVV10", "program": "dft", "energy_above_hull_meV_per_atom": 195, "magnetic_order": "none"}, "notes_on_the_results": {"notes": ["By Löwdin's projections, Cl1's p orbital along the axis of Vzz holds 1.75 electrons, and the two across it 1.90 each on average; Cl2's p orbital along the axis of Vzz holds 1.76 electrons, and the two across it 1.90 each on average. These counts move charge from anions to cations, so they compare only between sites with like neighbours, and to about 0.03 electron. In our tests an imbalance of under 0.2 electron followed the gradient poorly.", "Where the asymmetry is near 1, Vzz's sign and axis say little.", "The remaining notes are on the crystal's structure and ground state.", "The crystal's relaxation moved far from the starting structure."]}, "run_times": {"this_property": ["r²SCAN+rVV10 single point with electric field gradients (78 atoms, 48 k-points): 35 s on 16 vCPUs (AMD EPYC).", "r²SCAN+rVV10 single point (78 atoms, 48 k-points): 1.7 min on 16 vCPUs (Intel Xeon).", "Together these used 36 vCPU-minutes."]}}